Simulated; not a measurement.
{"property": "binding energies and charge levels of a defect pair", "host": "wurtzite GaN", "formula": "GaN", "space_group": "P6_3mc", "defect": "Cd on a site of Ga next to S on a site of N", "symbol": "Cd_Ga–S_N", "method": "The defects' values and the gaps are calculated by DFT, and not measured. The main ones are the hybrid HSE06's, with r²SCAN's beside them where those were obtained. The program is the DFT code (and for some runs version 0.2.0), a plane-wave PAW code, at 420 eV, with one mean-value k-point in each supercell. In every functional the cell is held at r²SCAN's lattice, and the host's sites and the distances between them are r²SCAN's. At each charge r²SCAN relaxed many starts in the small cell (sites, bonds made or broken, spins and random moves), and the best of those in the main cell. HSE06 then relaxed the best few at the charges that might be stable, with further starts where a carrier might settle on one atom. Charged cells have Kumagai and Oba's correction (Phys. Rev. B 89, 195205), by our own code, with the static permittivity. Band edges are the perfect crystal's in the same functional, a hybrid's from a coarse mesh plus r²SCAN's change to a fine one, and they aren't shifted to the measured gap. As a check of the size, r²SCAN's lowest structures were relaxed again in the large cell. There is no spin–orbit coupling, dispersion term or vibrational energy. Each run's spin is collinear and fixed. Open shells with no net spin were tried only on dangling bonds in a covalent crystal, or where some moments had turned over by themselves. Holes on separate anions were mostly tried only with parallel spins, so their net spin is undecided.", "known_error": "Against 60 measured levels of pairs, most of them in Si and none a deep one in an oxide, this method's HSE06 missed by 0.09 eV on average and by at most 0.42, so close levels or spins may be in the wrong order, and 14 of the 60 came out metastable or at or beyond a band's edge. Against 18 measured binding energies HSE06 missed by 0.21 eV on average and by at most 0.74, nearly always binding too strongly. Other functionals' values weren't checked against measurements. Levels in wide-gap oxides and nitrides are probably less sure, since they move with the share of exact exchange. The large cell moved about 95% of r²SCAN's levels and bindings by 0.09 eV or less, though it tends to move a layered host's further. Searching 61 defects again, with three times the random moves, found a lower state in HSE06 for 5 of them, by 0.2 to 0.5 eV, and at 7 of 183 stable charges.", "definitions": "The two parts are nearest neighbours of their kinds of site, and an interstitial lies beside its partner or on an atom beside it. A binding energy is the separate parts' energy less the pair's, so it's positive where they attract. At a fixed charge the parts share it in the cheapest way that their counted states allow, which may leave a hole (h⁺) or an electron (e⁻) to the crystal. At a given Fermi level each has its own stable charge, and electrons come and go at that level. A neutral defect is the lowest of its neutral state and its charged ones with their carriers given to the crystal, at the band's edge or self-trapped. Each charge has the lowest sites, shape and spin that were found for it, so a level may join states on unlike sites. Levels are thermodynamic. Stable charges, structures and unlabelled values are HSE06's. A level at or just beyond an edge is of a localised state, and may lie inside the real gap, above all where HSE06's is too narrow. Another functional's values are for the same charges, from its own valence band, and may lie outside its own gap. They're left out where no such state was obtained in it, or its lowest isn't counted. A state isn't counted if a carrier has over 30% of its weight spread on the far half of the atoms, so shallow, hydrogen-like levels are missing, and such a donor or acceptor shows as charged across the gap. Nor is one in which the host breaks down at an extreme charge, by joining its anions with more holes than the parts bring or by further atoms leaving their sites, though most that have a milder charge's shape do count, as do most pairs with v_O at +2. Such states weren't searched in full. A state's energy is its cell's less the perfect cell's, with its electrons exchanged at the valence band's top and no reservoir for its atoms. Its nearest atoms are in Å from its middle. An atom's moment is the spin in its share of the cell, which can be a neighbour's dangling bond's. A small v is a vacancy.", "notes_with_values_in_HSE06_unless_they_name_another_method": [], "band_gap_eV": {"HSE06": 3.2, "r2SCAN": 2.35}, "binding_energies": {"at_fixed_charge": [{"reaction": "Cd_Ga(0) + S_N(+1) → Cd_Ga–S_N(+1)", "binding_eV": {"HSE06": 0.15, "r2SCAN": 0.21, "r2SCAN_in_the_large_cell": 0.24}}, {"reaction": "Cd_Ga(-1) + S_N(+1) → Cd_Ga–S_N(0)", "binding_eV": {"HSE06": 0.57, "r2SCAN": 0.56, "r2SCAN_in_the_large_cell": 0.56}}], "by_fermi_level_in_HSE06": [{"fermi_level": "the valence band's top", "reaction": "Cd_Ga(0) + S_N(+1) → Cd_Ga–S_N(+1)", "binding_eV": {"HSE06": 0.15}}, {"fermi_level": "mid-gap", "reaction": "Cd_Ga(-1) + S_N(+1) → Cd_Ga–S_N(0)", "binding_eV": {"HSE06": 0.57}}, {"fermi_level": "the conduction band's bottom", "reaction": "Cd_Ga(-1) + S_N(+1) → Cd_Ga–S_N(0)", "binding_eV": {"HSE06": 0.57}}], "between_neutral_defects_in_HSE06": {"binding_eV": {"HSE06": 3.3}, "with_their_carriers_in_the_crystal": ["S_N(+1)"]}, "further_apart_in_r2SCAN": {"charge": 0, "about": "Some pairings beyond nearest neighbours, on the nearest pair's kinds of site, each relaxed once at its spin, with no search. A negative energy means that it's bound more strongly.", "pairings": [{"sites_apart_Å": 3.23, "energy_above_the_nearest_pair_eV": {"r2SCAN": -0.09}}, {"sites_apart_Å": 3.73, "energy_above_the_nearest_pair_eV": {"r2SCAN": 0.11}}, {"sites_apart_Å": 3.74, "energy_above_the_nearest_pair_eV": {"r2SCAN": 0.17}}, {"sites_apart_Å": 4.54, "energy_above_the_nearest_pair_eV": {"r2SCAN": 0.25}}, {"sites_apart_Å": 4.54, "energy_above_the_nearest_pair_eV": {"r2SCAN": 0.26}}]}}, "stable_charges_in_HSE06": [1, 0], "charge_transition_levels": [{"transition": "(+1/0)", "above_valence_band_eV": {"HSE06": 0.05, "r2SCAN": -0.11, "r2SCAN_in_the_large_cell": -0.09}, "below_conduction_band_in_HSE06_eV": 3.15}], "parts_alone": {"Cd_Ga": {"stable_charges_in_HSE06": [0, -1], "charge_transition_levels": [{"transition": "(0/-1)", "above_valence_band_eV": {"HSE06": 0.47, "r2SCAN": 0.24, "r2SCAN_in_the_large_cell": 0.23}, "below_conduction_band_in_HSE06_eV": 2.73}]}, "S_N": {"stable_charges_in_HSE06": [1], "charge_transition_levels": []}}, "states": [{"method": "HSE06", "charge": 1, "stable_for_fermi_levels_eV": [0.0, 0.05], "net_spin_μB": 1, "structure": "One S lies on a 4-fold site of N, with 3 Ga at 2.22 to 2.24 Å and 1 Cd at 2.40 Å. One Cd lies 0.37 Å from a 4-fold site of Ga, with 3 N at 2.10 to 2.21 Å and 1 S at 2.40 Å. Those two atoms are 2.40 Å apart. Its largest moments, in μB, are 0.54 on N.", "energy_eV": {"HSE06": -4990.03}, "of_which_Kumagai_Oba_correction_eV": 0.299, "nearest_atoms": ["S 0.95 -0.59 -0.43", "Cd -0.95 0.59 0.43", "N -0.72 2.48 -0.47", "N -0.71 0.37 2.50", "N -2.53 -0.67 -0.47", "Ga 0.91 -2.67 0.38", "Ga 2.72 0.52 0.38", "Ga 0.90 -0.54 -2.67"], "next_state_found": {"method": "HSE06", "higher_by_eV": {"HSE06": 0.03}, "net_spin_μB": 1, "structure": "One Cd lies 0.39 Å from a 4-fold site of Ga, with 3 N at 2.10 to 2.22 Å and 1 S at 2.40 Å. One S lies on a 4-fold site of N, with 3 Ga at 2.23 to 2.24 Å and 1 Cd at 2.40 Å. Those two atoms are 2.40 Å apart. Its largest moments, in μB, are 0.55 on N."}}, {"method": "HSE06", "charge": 0, "stable_for_fermi_levels_eV": [0.05, 3.2], "net_spin_μB": 0, "structure": "One S lies on a 4-fold site of N, with 3 Ga at 2.22 to 2.24 Å and 1 Cd at 2.41 Å. One Cd lies 0.35 Å from a 4-fold site of Ga, with 3 N at 2.13 to 2.14 Å and 1 S at 2.41 Å. Those two atoms are 2.41 Å apart.", "energy_eV": {"HSE06": -4989.981}, "of_which_Kumagai_Oba_correction_eV": 0, "nearest_atoms": ["S 0.98 -0.56 -0.41", "Cd -0.98 0.56 0.41", "N -2.52 -0.65 -0.45", "N -0.69 2.50 -0.44", "N -0.70 0.40 2.52", "Ga 2.74 0.54 0.39", "Ga 0.90 -2.64 0.39", "Ga 0.89 -0.51 -2.64"], "next_state_found": {"method": "HSE06", "higher_by_eV": {"HSE06": 0.06}, "net_spin_μB": 0, "structure": "One Cd lies 0.36 Å from a 4-fold site of Ga, with 3 N at 2.14 Å and 1 S at 2.40 Å. One S lies on a 4-fold site of N, with 3 Ga at 2.22 Å and 1 Cd at 2.40 Å. Those two atoms are 2.40 Å apart."}}], "search": {"charges_tried": [-2, -1, 0, 1, 2, 3, 4], "r2SCAN_relaxations_in_the_small_cell": 359, "r2SCAN_relaxations_in_the_main_cell": 16, "HSE06_relaxations": 9}, "host_crystal": {"lattice": "relaxed in r²SCAN", "primitive_cell_Å": ["3.1830 0.0000 0.0000", "-1.5915 2.7566 0.0000", "0.0000 0.0000 5.1833"], "atoms_Å": ["Ga 0.0000 1.8377 0.0001", "Ga 1.5915 0.9189 2.5917", "N 0.0000 1.8377 1.9530", "N 1.5915 0.9189 4.5447"], "static_permittivity_in_r2SCAN_xx_yy_zz": [9.6, 9.6, 10.6], "supercells": {"small": {"atoms": 72, "nearest_image_Å": 9.9}, "main": {"atoms": 156, "nearest_image_Å": 12.6, "matrix": [[3, -1, 1], [-2, -3, 2], [1, -2, -2]], "k_point": [0.23, 0.27, 0.25]}, "large": {"atoms": 312, "nearest_image_Å": 16.4}}}, "run_times": ["search of many r²SCAN relaxations, four at a time, in the small cell, 11 runs (72 atoms): 372 to 1,309 s each on 16 vCPUs (AMD EPYC).", "r²SCAN relaxation, in the main cell, 22 runs: 49 to 200 s each on 8 vCPUs (AMD EPYC, Intel Xeon).", "HSE06 band edges, in the primitive cell (4 atoms): 11 s on 32 vCPUs (AMD EPYC).", "r²SCAN band edges, in the primitive cell, 2 runs (4 atoms): 6 to 9 s each on 32 vCPUs (AMD EPYC).", "HSE06 relaxation, in the main cell, 10 runs: 6 to 18 s each on one H100.", "r²SCAN relaxation, in the large cell: 58 s on 32 vCPUs (AMD EPYC).", "r²SCAN relaxation, in the large cell, 2 runs: 6 to 9 s each on one H100."]}